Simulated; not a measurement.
{"formula": "ZnSnP2", "space_group": "P-4m2", "property": "electronic permittivity and Born charges", "method": {"name": "HSE06 perturbation theory, with the ions held, on the structure from r²SCAN", "program": "dft", "known_error": "In our tests of HSE06 on 19 crystals without moments, the electronic permittivity was typically 2% from the measured one, and at worst 35% too low."}, "notes": ["The indices and the reflectance, at normal incidence, hold well below the gap and above the vibrations, and the polarisability is by Clausius and Mossotti's relation. A single permittivity is a mean over directions, and the single index and the reflectance follow from the mean electronic permittivity. The principal indices are listed lowest first, and the birefringence is their spread.", "Tensors have x along a and y in the plane of a and b, and a Born tensor is that of the atom at its site's listed position, with a row for each direction of the field.", "The structure's stability wasn't tested in HSE06.", "The values leave out spin–orbit coupling."], "caution": "Some of these results are doubtful; see the notes after them.", "values": {"electronic_permittivity": 9.78, "refractive_index": 3.13, "principal_refractive_indices": [3.124, 3.124, 3.136], "birefringence": 0.012, "reflectance_below_the_gap": 0.266, "electronic_polarisability_Å3_per_formula_unit": 16.1, "electronic_permittivity_tensor": [[9.76, 0, 0], [0, 9.76, 0], [0, 0, 9.83]], "born_charges_e": [{"site": "Zn", "mean": 1.72, "tensor": [[1.65, 0, 0], [0, 1.65, 0], [0, 0, 1.87]]}, {"site": "Sn", "mean": 2.57, "tensor": [[2.7, 0, 0], [0, 2.7, 0], [0, 0, 2.32]]}, {"site": "P", "mean": -2.15, "tensor": [[-2.34, 0, 0], [0, -2.02, 0], [0, 0, -2.09]]}]}, "measured": ["Measured on ZnSnP2 (sphalerite, F-43m): electronic permittivity 8.3.", "Measured on ZnSnP2 (disordered zincblende, F-43m): electronic permittivity 8.3 (300 K)."], "structure": {"cell": {"a": 4.004, "c": 5.634}, "sites": [["Zn", "1a", 0, 0, 0], ["Sn", "1c", 0.5, 0.5, 0.5], ["P", "2g", 0, 0.5, 0.2269]], "relaxed_in": "r²SCAN", "starting_structure": "a calculated one from the Alexandria database"}, "ground_state": {"method": "r²SCAN", "program": "dft", "energy_above_hull_meV_per_atom": 0, "magnetic_order": "none"}, "notes_on_the_results": {"notes": ["Where the gap without exact exchange is narrow or closed, as it is here, HSE06's electronic permittivity can be far off.", "The remaining notes are on the crystal's structure and ground state.", "At its size, the gap in r²SCAN is typically 20 to 40% too narrow, by our tests, and can be under half the real one."]}, "run_times": {"this_property": ["HSE06 single point (4 atoms, 96 k-points): 9 s on 16 vCPUs (AMD EPYC).", "HSE06 DFPT permittivity and Born charges with their ground state (4 atoms, 96 k-points, 800-point non-uniform k-mesh for the field's response in a reduced basis, 3×3×3 k-mesh for the exact exchange in that response): 5.0 min on 16 vCPUs (AMD EPYC).", "Together these used 82 vCPU-minutes."]}}